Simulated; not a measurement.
{"formula": "Pb2B5O9I", "space_group": "Pnn2", "property": "effective masses", "method": {"name": "r²SCAN without spin–orbit coupling or phonons, as the bare bands' conductivity masses, averaged over each edge's carriers at 300 K", "program": "The DFT code and BoltzTraP2 26.3.1", "known_error": "Without spin–orbit coupling, masses in compounds of Tl, Pb, Bi, Po or At can be far off, and in our tests on two lead chalcogenides were about four times the measured ones or more."}, "notes": ["A carrier's mass is the harmonic mean over directions.", "The distance to the next band is the least at one k-point, among the states within 0.1 eV of the edge.", "Spin–orbit coupling on its heavy atoms can change the masses markedly.", "Coordinates of k are in the reciprocal axes of the conventional cell.", "The remaining notes are on the crystal's structure and ground state.", "The gap in r²SCAN is typically 20 to 30% too narrow, by our tests.", "With spin–orbit coupling a gap in r²SCAN is usually too narrow, so it needn't be nearer the real one than the gap without."], "caution": "Some of these results are doubtful; see the notes after them.", "structure": {"cell": {"a": 11.602, "b": 11.77, "c": 6.518}, "sites": [["Pb", "4c", 0.0517, 0.238, 0], ["Pb", "4c", 0.2316, 0.4632, 0.3508], ["B", "4c", 0.01, 0.7533, 0.4778], ["B", "4c", 0.1811, 0.7312, 0.703], ["B", "4c", 0.2033, 0.8228, 0.3513], ["B", "4c", 0.2138, 0.2135, 0.536], ["B", "4c", 0.2332, 0.0459, 0.3175], ["O", "4c", 0.0558, 0.7202, 0.6619], ["O", "4c", 0.0795, 0.7944, 0.3252], ["O", "4c", 0.1052, 0.2599, 0.4367], ["O", "4c", 0.1921, 0.7648, 0.9174], ["O", "4c", 0.2143, 0.0873, 0.5102], ["O", "4c", 0.2214, 0.239, 0.7513], ["O", "4c", 0.2249, 0.9352, 0.259], ["O", "4c", 0.2319, 0.8206, 0.5722], ["O", "4c", 0.2387, 0.6213, 0.6618], ["I", "2a", 0, 0, 0.7959], ["I", "2b", 0, 0.5, 0.0599]], "relaxed_in": "r²SCAN", "starting_structure": "a measured one from the Crystallography Open Database"}, "values": {"electron_mass_mₑ": 1.9, "electron_masses_by_direction_mₑ": {"along b": 0.88, "along a": 2.9, "along c": 12}, "electron_density_of_states_mass_mₑ": 3.4, "effective_density_of_conduction_states_at_300_K_per_cm3": 1.6e+20, "conduction_bottom_at": "Γ", "distance_to_the_next_conduction_band_eV": 0.0, "hole_mass_mₑ": 1.6, "hole_masses_by_direction_mₑ": {"along b": 0.6, "along c": 9.7, "along a": 14}, "hole_density_of_states_mass_mₑ": 3.3, "effective_density_of_valence_states_at_300_K_per_cm3": 1.5e+20, "valence_top_at": "Γ", "distance_to_the_next_valence_band_eV": 0.0}, "ground_state": {"method": "r²SCAN", "program": "dft", "energy_above_hull_meV_per_atom": 4, "magnetic_order": "none"}, "notes_on_the_results": {"notes": ["With spin–orbit coupling the conduction bottom is at a point near k = (0.5, 0.08, 0.5), so the electrons' masses may differ from these.", "With spin–orbit coupling the valence top is at a point near k = (0.17, 0, 0), so the holes' masses may differ from these.", "The remaining notes are on the crystal's structure and ground state.", "The ground state's band edges weren't searched for again with spin–orbit coupling, so its gap with that may be too wide."]}, "run_times": {"this_property": ["r²SCAN single point with band energies, 6 runs (68 atoms, 12 k-points): from 23 s (bands at 1 k-point) to 18 min (bands at 320 k-points) on 16 vCPUs (Intel Xeon), summing to 42 min.", "BoltzTraP2, band interpolation and Boltzmann transport (68 atoms, 8 bands, 347 irreducible k-points): 4 s on 4 vCPUs (AMD EPYC).", "Together these used 11 vCPU-hours."]}}